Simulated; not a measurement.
{"fragment": "TiCpCl2", "formula": "TiC5H5Cl2", "abbreviations": {"Cp": "cyclopentadienyl, C5H5"}, "face": "C54-TiSi₂(111)", "about": "Part of a network of reactions for the thermal atomic layer deposition of TiSi2 on itself. The slab was cut from the crystal at rev-vdW-DF2's lattice (a = 4.805, b = 8.267, c = 8.541 Å), and is 6.9 Å thick, with its lowest 42% of atoms held and Si outermost. In rev-vdW-DF2 it had the lowest surface energy of 26 endings of 9 low-index faces that aren't polar, each in its smallest cell, at chemical potentials midway between those of the film's equilibria with its two neighbouring solids. In rev-vdW-DF2's tests of this slab with Cl, CO and an adatom, a finer k-mesh than the energies' moved an energy of adsorption by up to 0.01 eV (1.1%), a wider cell (where the site was the same) by 0.006 eV (0.5%), and more held layers by 0.04 eV (3.5%), where the percentages are of those energies' mean size. The film is taken to be this form of the crystal, though it may grow in another, or be amorphous.", "method": "Plane-wave PAW DFT. rev-vdW-DF2 made the structures and vibrations, from starts that learned potentials proposed, and r²SCAN+rVV10, optB88-vdW and RPBE are single points on those structures. optB88-vdW is close kin to rev-vdW-DF2, so their agreement shows little, and RPBE has no dispersion, so it binds large fragments too weakly. A star marks what is adsorbed. Each fragment is alone in its cell on a clean face, where a film that grows is crowded and rough. Energies are electronic, with no zero-point energy unless they say so. The slab is Ti24Si48, with its lowest 30 atoms held, in a cell of 1.36 nm² by 25 Å, with a dipole correction. Its k-mesh is 2×2 shifted for structures and 3×3 for energies, which are extrapolated from a Gaussian smearing of 0.2 eV. Each energy had a search for lower electronic states. rev-vdW-DF2's also tested for a magnet, and the other methods have spin only where it found one. Free molecules and solids were relaxed in rev-vdW-DF2 too, in cells and meshes of their own, and each method has one cutoff for them and the slab. Atoms count as bonded within 1.22 times the sum of their covalent radii plus 0.1 Å, and hollows of different stacking aren't told apart. Wavenumbers are with the slab held still, so by the reduced mass the stretch of a bond to one of its atoms is too low, by up to about half where that atom is much the lighter.", "search": "The learned potential PET-MAD relaxed 112 starts, which were made by docking it at random sites. It then tried 96 changes to the lowest. Another learned potential relaxed 144 more starts. DFT relaxed 5 of the proposed structures.", "known_errors": ["Against 9 binding energies of H, O and small molecules on Ru, Rh and Ir, derived from measurements, the mean absolute error was 0.33 eV (29% of the mean size) in rev-vdW-DF2, 0.49 (43%) in r²SCAN+rVV10, 0.33 (29%) in optB88-vdW and 0.29 (25%) in RPBE. In rev-vdW-DF2, all of them were too strong. RPBE's error is mostly that of NH₃ and two alkanes, which it binds too weakly or not at all. In rev-vdW-DF2, 7 differences between them of over 0.2 eV (0.61 on average) were 25% off, and 100% had the right sign. So rev-vdW-DF2 missed our pass mark (0.2 eV and 25%, with differences under 50% off and 85% right in sign). Trends between faces are barely tested. No measured case had a halogen, a precursor or a large ligand, or was on Mo or a compound.", "In all 26 whole reactions that were checked against tabulated enthalpies (of metal halides, carbonyls and RuO₄), all four methods put the way from the gaseous precursor to the film too far uphill, by a mean 1.6 to 1.9 eV a molecule (47% to 57% of the mean size). Their spread doesn't show this error, and how it's shared among the steps is unknown.", "A random 75 early fragments were searched again, about three times as hard and from another seed. In rev-vdW-DF2 that found a state over 0.1 eV lower (3% of a mean formation energy) in 6 of them, by at most 0.8 eV. The larger ones among them had had about 50 to 65 starts on PET-MAD, where later ones have 112."], "first_starts_that_became_something_else_on_PET-MAD": {"Ti(cyclo[CCHCHCHCH])Cl2* + H*": 1, "TiCpCl* + Cl*": 1, "Ti(CHCHCHCHCHCl)Cl*": 1}, "formation_energy_eV": {"reaction": "Ti(solid) + 5 CH4(g) + 2 HCl(g) → TiCpCl2* + 8.5 H2(g)", "rev-vdW-DF2": 1.27, "r²SCAN+rVV10": 1.74, "optB88-vdW": 1.04, "RPBE": 3.33, "range": "2.29 eV, 124% of their mean size (0.70 eV without RPBE)", "signs": "agree"}, "in_rev-vdW-DF2": {"bonded": "Ti to 2 Si and 1 Ti; Cl to 1 Ti", "bonds_to_the_slab_Å": {"Ti1–Si(s)": [2.62, 2.75], "Ti1–Ti(s)": [3.39], "Cl13–Ti(s)": [2.73]}, "own_bonds_Å": {"Ti1–C2": 2.38, "Ti1–C4": 2.38, "C2–C4": 1.42, "Ti1–C6": 2.36, "C4–C6": 1.42, "Ti1–C8": 2.35, "C6–C8": 1.42, "Ti1–C10": 2.37, "C2–C10": 1.42, "C8–C10": 1.42, "Ti1–Cl12": 2.3, "Ti1–Cl13": 2.33}, "bader_charge_e": -0.03, "bader_charges_e": {"Ti1": 1.58, "C2": -0.15, "C4": -0.14, "C6": -0.12, "C8": -0.14, "C10": -0.15, "Cl12": -0.62, "Cl13": -0.63}, "work_function_eV": {"clean": 4.68, "with_it": 4.37}, "d_band_centre_of_the_bonded_atoms_when_clean_eV": 1.13, "largest_move_of_a_slab_atom_Å": 0.13, "wavenumbers_cm-1": "35 47 54 58 88 100 121 124 156 196 264 273 323 349 391 592 593 799 806 816 827 829 891 899 1005 1010 1051 1056 1124 1249 1359 1360 1424 1428 3118 3132 3138 3150 3165", "poses_and_their_eV_above_it_on_the_structures_mesh": [["Ti to 2 Si and 1 Ti; Cl to 1 Ti", 0.0], ["Ti to 2 Si; Cl to 1 Ti", 0.02], ["Ti to 3 Si and 2 Ti; Cl to 1 Ti; Cl to 1 Si and 1 Ti", 0.03]], "structure_Å": "Ti1 0.00 0.00 1.92; C2 0.73 2.18 2.54; H3 0.93 2.94 1.78; C4 -0.51 1.94 3.18; H5 -1.44 2.46 2.97; C6 -0.34 0.87 4.09; H7 -1.12 0.42 4.70; C8 1.00 0.43 4.00; H9 1.44 -0.40 4.55; C10 1.67 1.24 3.05; H11 2.72 1.17 2.76; Cl12 -2.10 -0.86 2.25; Cl13 1.15 -2.03 1.80; Ti(s) 0.67 -1.80 -0.88; Si(s) -0.50 0.54 -0.60; Si(s) 1.89 0.50 -0.02"}, "run_times": ["a search for a fragment's poses with the learned potential PET-MAD (85 atoms): 557 s on 16 vCPUs (AMD EPYC).", "relaxations with a learned potential, and not DFT (85 atoms): 40 s on one shared H100.", "rev-vdW-DF2 relaxation of a slab, 6 runs (72 to 85 atoms): 25 to 316 s each on 16 vCPUs (AMD EPYC).", "rev-vdW-DF2 single point on a slab, with a search for lower electronic states, 4 runs (72 to 85 atoms): 14 to 272 s each on 16 vCPUs (AMD EPYC).", "r²SCAN+rVV10 single point on a slab, with a search for lower electronic states, 2 runs (72 to 85 atoms): 85 to 135 s each on 16 vCPUs (AMD EPYC).", "optB88-vdW single point on a slab, with a search for lower electronic states, 2 runs (72 to 85 atoms): 27 to 63 s each on 16 vCPUs (AMD EPYC).", "RPBE single point on a slab, with a search for lower electronic states, 2 runs (72 to 85 atoms): 19 to 38 s each on 16 vCPUs (AMD EPYC).", "rev-vdW-DF2 force constants of an adsorbate by finite differences in the DFT code, 3 runs (85 atoms): 312 to 544 s each on 16 vCPUs (AMD EPYC)."]}